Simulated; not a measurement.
{"formula": "NaSc(CN2)2", "space_group": "Pbcn", "property": "spin–orbit splittings at the band edges", "method": {"name": "r²SCAN with spin–orbit coupling", "program": "dft", "known_error": "In our tests on 11 semiconductors with no atom heavier than tellurium, r²SCAN's split-off energies were typically 5% under the measured ones (in Carrier and Wei, arXiv:cond-mat/0403409), while its gaps are usually too narrow, and its spin splittings have had only one test against measurement (Sakano et al., arXiv:1205.3005)."}, "notes": ["The bands, and so the gap, were made self-consistent with spin–orbit coupling, with no atom moved.", "The crystal has an inversion, which with time reversal keeps every level twofold, so no band's spins are split.", "Coordinates of k are in the reciprocal axes of the conventional cell.", "The remaining notes are on the crystal's structure and ground state.", "The gap in r²SCAN is typically 20 to 30% too narrow, by our tests."], "structure": {"cell": {"a": 9.663, "b": 7.094, "c": 5.919}, "sites": [["Na", "4c", 0, 0.1203, 0.25], ["Sc", "4c", 0, 0.6223, 0.25], ["C", "8d", 0.2446, 0.3716, 0.0903], ["N", "8d", 0.1194, 0.4016, 0.0657], ["N", "8d", 0.1328, 0.1566, 0.614]], "relaxed_in": "r²SCAN", "starting_structure": "a calculated one from the Open Quantum Materials Database"}, "values": {"r²SCAN_gap_without_the_coupling_eV": 3.45, "r²SCAN_gap_with_the_coupling_eV": 3.45, "valence_top_at": "Γ", "conduction_bottom_at": "near k = (0.33, 0, 0)", "valence_spin_splitting_meV": 0, "valence_spin_splitting_coefficient_α_eV_Å": 0, "conduction_spin_splitting_meV": 0, "conduction_spin_splitting_coefficient_α_eV_Å": 0}, "ground_state": {"method": "r²SCAN", "program": "dft", "energy_above_hull_meV_per_atom": 0, "magnetic_order": "none"}, "notes_on_the_results": {"notes": ["Without the coupling, neither edge is a threefold level that lies clear of the other bands, so no split-off energy is given."]}, "run_times": {"this_property": ["r²SCAN+SOC single point with band energies (32 atoms, 24 k-points, with a search for the band edges over many further k-points): 23 s on 16 vCPUs (Intel Xeon)."]}}